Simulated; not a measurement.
{"formula": "Sc5AgAu4", "space_group": "P4/mmm", "property": "orbital make-up of the electronic states", "method": {"name": "r²SCAN, with Löwdin's projections of the states", "program": "our DFT code", "known_error": "In our tests on 61 crystals, our DFT code and VASP agreed within 0.05 eV on a centre and 1 point on a share nine times in ten, but another choice of orbitals often changes a share by 10 to 60% of itself, and typically moves a centre by 0.1 eV, or by 0.3 for an early metal's d and 0.7 for a metal's p."}, "notes": ["Our DFT code projects the states on free atoms' orbitals, made orthogonal by Löwdin's method, and our own script averages over energy, so counts and shares are approximate.", "A shell's centre is the mean energy of the middle 80% of its filled states, over all its element's atoms, and its marks are the means around their 10% and 90% points. Its count includes its share of the bonds, so a formally empty shell has one too.", "Energies are from the Fermi level, and states are counted down to −12 eV, or −17 for Sc 3d. A shell may have gaps between its marks, so its centre is a mean and needn't be a level. Weight in a distant band can pull a mark far out, and the centre too.", "Densities of states are of both spins, and are converged to about 5%, except beside narrow peaks and in dips. Those at the Fermi level are averaged over about 0.1 eV, so beside a steep edge they take in its tail.", "The rest of the states lies in shells that aren't named, such as most elements' outer s, or in no orbital, as between the atoms. Most metals' empty p shells aren't projected on, so their neighbours' counts and shares take in part of that weight.", "The d shell of Sc is wide enough to take in part of the neighbours' states, so its weight in the filled states and at the Fermi level can be too high.", "These states are calculated without spin–orbit coupling, which would split Au 5d."], "values": {"filled_shells": {"Sc 3d": {"electrons_per_atom": 1.9, "centre_eV": -2.33, "lower_mark_eV": -5.8, "upper_mark_eV": -0.3}, "Ag 4d": {"electrons_per_atom": 9.7, "centre_eV": -5.32, "lower_mark_eV": -5.8, "upper_mark_eV": -4.6}, "Au 5d": {"electrons_per_atom": 9.6, "centre_eV": -5.23, "lower_mark_eV": -6.0, "upper_mark_eV": -4.1}}, "states_at_the_fermi_level_per_eV_per_atom": 0.61, "mean_states_per_eV_per_atom_in_ranges_from_the_fermi_level": {"−1.5 to 0 eV": 0.56, "−0.3 to 0 eV": 0.59, "0 to 0.3 eV": 0.73, "0 to 1.5 eV": 1.15}, "shares_at_the_fermi_level_percent": {"Sc 3d": 64, "Au 5d": 6, "Ag 4d": 1, "the rest": 29}, "states_at_the_fermi_level_per_eV_per_atom_of_its_element": {"Sc 3d": 0.78, "Ag 4d": 0.061, "Au 5d": 0.088}}, "structure": {"cell": {"a": 3.391, "c": 16.943}, "sites": [["Sc", "1a", 0, 0, 0], ["Sc", "2g", 0, 0, 0.199], ["Sc", "2g", 0, 0, 0.3973], ["Ag", "1d", 0.5, 0.5, 0.5], ["Au", "2h", 0.5, 0.5, 0.1005], ["Au", "2h", 0.5, 0.5, 0.3]], "relaxed_in": "r²SCAN", "starting_structure": "a calculated one from the Alexandria database"}, "ground_state": {"method": "r²SCAN", "program": "our DFT code", "energy_above_hull_meV_per_atom": 11, "magnetic_order": "none"}, "notes_on_the_results": {"notes": ["Within 1.5 eV of the Fermi level the density of states, per eV and atom and averaged over about 0.1 eV, is highest (1.86) at +0.65 eV. It stays above half of that from +0.28 to +0.83 eV. Within 1.5 eV of the Fermi level it is lowest (0.30) at the lower end of that range."]}, "run_times": {"this_property": ["Our DFT code, r²SCAN single point with density of states (10 atoms, 363 k-points, 1,444-point k-mesh for the density of states): 19 s on 16 vCPUs (AMD EPYC)."]}}